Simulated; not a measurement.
{"film": "amorphous In–Ga–Zn oxide (In:Ga:Zn = 4:2:3)", "defect": "one added H", "series": "Added H atoms in amorphous In–Ga–Zn oxide (In:Ga:Zn = 4:2:3), from site to site", "method": "Plane-wave PAW DFT in our DFT code, at the one k-point (¼, ¼, ¼) and at the film's own fixed lattice. r²SCAN found the structures, with the middle of a smooth cutoff at 330 eV in the searches and then at 540 eV. HSE06, DD-PBE0 and HISS are single points at those structures, at 510 eV. DD-PBE0 has 1/ε∞ = 0.267 of exact exchange, by the film's calculated ε∞, and HISS is a double range-separated hybrid. An even number of electrons was relaxed without spin, and then tested for a lower magnetic state in r²SCAN, but in the hybrids only at saddles with a narrow gap. \"HSE06, relaxed\" is no single point, but has each structure converged again in HSE06. At each charge DFT relaxed starting structures about the site, and for a full shell that stayed there a learned potential proposed more. The lowest form at the site was taken, which needn't be the lowest in the cell. Where hops were searched, it then settled, step by step, into any lower minimum that it reaches with its electrons kept, either over less than 0.2 eV or, if that minimum is no hop away, by a way no higher than its lowest hop. Values are for the settled form unless they say otherwise. H was searched throughout one sphere, of radius 3.5 Å about an O, so its forms lie at different places. At +1 it's a hydroxyl. At −1 it was searched as H⁻ on metal, and separately as a hydroxyl beside two electrons that metals trap within 4.2 Å of the H, and a level takes the lower of those in each method unless it says otherwise. That second search mostly began by drawing two metals together as the O between them made way. It had no learned potential, hops or settling, so how fast its form arises is unknown, and charge 0 wasn't started from it. A formation energy has the Fermi level at the conduction edge, counts O from ½O₂ and H from ½H₂ at rest, and has Kumagai and Oba's correction for a charge's images. A level (q/q′) is the Fermi level at which those charges tie. Levels are counted from the same method's conduction edge in the perfect cell, with its atoms at rest, so a negative one is in the gap and a positive one in the band. That edge is at Γ, from a 2×2×2 mesh. Electrons that spread over more than a quarter of the atoms are the band's, and give no value. Atoms' shares and charges, lengths and harmonic wavenumbers are r²SCAN's. A free energy adds the ideal gas and three modes for each atom that comes or goes, and no other change in the film's vibrations or edges. To see whether the glass itself had relaxed, each full shell's form was undone, with any missing O put back in the best of up to 25 holes. A form one hop away wasn't, and may include such a gain. It's the end of one of the lowest few hops, and others may end lower. In, Ga and Zn count as bonded to O within 2.65, 2.35 and 2.5 Å, and to H within 2.45, 2.2 and 2.25. A bond to O is broken or made if it passes that by 0.15 Å on both sides. Coordinates are in Å from the O, the vacant site, the H or the middle of two H.", "film's_making": "The film is modelled by 6 cubic, periodic and stoichiometric cells of 168 atoms, with no surface and no hydrogen of their own. A learned potential cooled each from a melt, at 10 K/ps from 1,900 to 700 K, at no pressure. 2 more of this film's cells were dropped for beginning to crystallise. r²SCAN relaxed the cells to zero pressure, though a cube keeps a shear stress of about 1 GPa, and aged them: it put a vacancy (neutral, and +2) or a proton at each O, or a hydride beside each metal atom, relaxed, undid that and relaxed again, and kept any form that was over 0.04 eV lower with no O–O or metal–metal bond. A wider search can still find lower ones. A sputtered or ALD film isn't made so, and its structure may differ.", "known_errors": "At 34 sites r²SCAN's search was repeated with twice the effort and another seed. Of their 60 forms, 49 kept their energy within 0.05 eV. Seven came out lower, by up to 0.4 eV (about 30% of r²SCAN's gap), and four higher, by up to 0.75. Forms in five compositions were relaxed again in cells eight times as large, in r²SCAN at the lower cutoff and with no new search. Some bare vacancies then gave their electrons to the band, and fell by 0.4 to 1.5 eV (30% of r²SCAN's gap or more), so the small cell can hold forms that a film wouldn't. They were all three neutral ones whose filled level lay within 0.3 eV of the conduction edge, three of 13 from there to 0.7, and seven of nine at +1 within 0.6, but none of 13 deeper forms. With electrons kept at the defect, 39 levels moved by 0.05 eV (root mean square; 4% of that gap), and 81 formation energies by 0.06, but 20 others, in which more than five atoms move over 0.5 Å, by 0.18 (15%). At the same structures, 16 r²SCAN levels differed in VASP by 0.04 eV, and 40 formation energies by 0.07 (root mean squares; 3 and 5% of the gap). From each method's conduction edge, 29 levels lay on average 0.57 eV higher in r²SCAN than in the RPA with G₀W₀'s edge, and 0.40 higher in HSE06 (19 and 14% of G₀W₀'s gap). DD-PBE0's and HISS's differed from the RPA's by 2 and 5% of it (root mean squares), though their gaps are 17% wider. Those tests were made before the hydroxyl was searched at −1. With about twice the starts its energy stayed within 0.05 eV at 17 of 24 sites, fell at six, by up to 0.3 eV (about 25% of r²SCAN's gap), and rose at one, by 0.4. A site then also starts from the whole cell's other minima, which lowered about one in eight, by a median of 0.3 eV and up to 1.2. Others may be missed by as much. In cells eight times as large, 20 forms with two electrons trapped beside one H were relaxed again too. Five of the nine whose filled level lay over r²SCAN's conduction edge or within 0.3 eV of it gave them to the band, but none of 11 deeper ones. With their electrons kept, their levels moved by 0.05 eV (root mean square; 3% of r²SCAN's gap). With the hydroxyl, 13 r²SCAN levels differed in VASP by 0.02 eV (2% of the gap), and 11 lay on average 0.57 eV over the RPA's, HSE06's 0.36 over, DD-PBE0's 0.04 under and HISS's 0.06 over (19, 12, 1 and 2% of G₀W₀'s gap). The correction for images puts its whole charge at the H, which by a model of two point charges lowers its level by about 0.02 eV.", "lab_check": "We found no measured thermodynamic level or formation energy of this defect in an amorphous film, so those and their trends with composition are unchecked. r²SCAN and HSE06 make H a shallow donor in crystalline ZnO, In₂O₃ and β-Ga₂O₃, as H or muonium is observed to be, while DD-PBE0 and HISS put its (+1/−1) level 0.3 eV under β-Ga₂O₃'s conduction edge. In dense amorphous InGaZnO₄ each method makes the lowest H⁺ stabler than the lowest H⁻ up to the conduction edge, in all eight cells, and in HSE06 no neutral atom was stable at any of 58 sites, as measured carriers and muons imply. A hydroxyl beside two trapped electrons, which was searched after that check, is stabler than the cell's lowest H⁺ at the edge in one of them in DD-PBE0 and HISS, and in none in r²SCAN or HSE06. With no bar set, H⁻'s filled level there (at the 50 or so sites where it stood out from the valence band) was on average 27% shallower in HSE06 than a measured state that grows with H but may be OH's, and 3 to 6% deeper in HISS and DD-PBE0. Five of hydrogen's harmonic wavenumbers in crystalline ZnO and In₂O₃ were 5.3% from measured ones in r²SCAN (root mean square, with the stretches' anharmonicity taken out), which just misses our bar of 5%. HSE06's gap of amorphous InGaZnO₄ is 21% under measured ones, and DD-PBE0's and HISS's are 8 to 9% over.", "cell": {"atoms": "In32 Ga16 Zn24 O96", "side_Å": 12.93, "film's_density_g/cm³": 6.04}, "site": "cell 2, site 73, an O that was chosen at random, apart from its cell's others", "cell's_gap_eV": {"r²SCAN": 1.25, "HSE06": 2.36, "DD-PBE0": 3.23, "HISS": 3.31, "HSE06, relaxed": 2.39}, "calculated_static_permittivity_in_the_correction": 13.1, "charges": [{"charge": "+1", "starting_structures": "54, of which 14 went to another place or bonding", "hydrogen_is": "a hydroxyl", "hydrogen": [{"nearest_O_Å": 0.985, "next_O_Å": 1.74, "between_those_O_Å": 2.7, "nearest_O's_metals": "Zn at 1.93 Å (4 O), Zn at 2.09 Å (4 O), In at 2.34 Å (5 O)", "Bader_charge_e": 0.61}], "from_the_chosen_site_Å": 3.29, "film's_change": {"furthest_move": "O by 1.88 Å", "move_over_0.5_Å": "5 O and 2 Zn", "bonds_broken": "1 In–O, 2 Ga–O and 2 Zn–O", "bonds_made": "2 In–O, 1 Ga–O and 1 Zn–O"}, "atoms_within_3.5_Å_xyz": "H 0.00 0.00 0.00; O -0.69 -0.70 -0.04; O 1.20 1.14 0.54; Zn -2.03 0.50 1.03; Zn 0.00 -2.49 -0.14; Ga 2.27 0.51 -0.96; O -2.20 1.44 -0.67; Ga 1.79 0.31 2.14; In -2.27 -0.34 -1.73; O 1.64 -0.24 -2.54; Zn -0.84 2.87 -1.01; O 1.54 -1.55 2.31; O 3.36 -0.59 0.03", "H's_wavenumbers_cm⁻¹": [3307, 1097, 836], "formation_energy_eV": {"r²SCAN": -0.9, "HSE06": -0.75, "DD-PBE0": -0.39, "HISS": -0.45, "HSE06, relaxed": -0.71}, "of_which_the_images'_correction_in_r²SCAN_eV": 0.11}, {"charge": "0", "searched_without": "any start from the hydroxyl beside trapped electrons, which with one electron may be a form too, and the lowest", "starting_structures": "2, of which 2 gave electrons to the conduction band", "no_form": "r²SCAN found none here, and the hybrids weren't tried."}, {"charge": "−1", "searched_as": "H⁻ on metal", "starting_structures": "45, of which 4 went to another place or bonding and 10 gave electrons to the conduction band", "hydrogen_is": "H on metal", "hydrogen": [{"nearest_O_Å": 2.611, "its_metals": "Zn at 1.66 Å (4 O), In at 2.01 Å (4 O)", "Bader_charge_e": -0.46}], "from_the_chosen_site_Å": 2.24, "film's_change": {"furthest_move": "O by 0.84 Å", "move_over_0.5_Å": "1 O", "bonds_broken": "1 Ga–O"}, "atoms_within_3.5_Å_xyz": "H 0.00 0.00 0.00; Zn 0.52 -1.30 0.89; In -1.71 0.60 -0.88; Zn -0.90 1.10 1.99; O -1.45 2.13 0.44; O 0.67 -2.08 -1.45; O 0.29 -0.32 2.62; O 2.27 0.62 -1.76; O -0.98 -2.68 0.84; O -2.26 -1.28 -1.49; O -0.81 0.74 -2.80; O -2.54 -0.15 1.77; O 1.93 2.03 1.39; Ga 2.89 1.36 -0.14; In 0.84 -0.70 -3.02; Zn -1.13 -2.86 -1.18; O 2.29 -2.27 0.97", "H's_wavenumbers_cm⁻¹": [1508, 755, 702], "highest_filled_Kohn–Sham_level_with_over_8%_on_H,_where_near_or_over_the_valence_edge_eV": {"r²SCAN": -0.7, "HSE06": -1.6, "DD-PBE0": -2.43, "HISS": -2.38, "HSE06, relaxed": -1.65}, "formation_energy_eV": {"r²SCAN": 1.28, "HSE06": 1.17, "DD-PBE0": 0.79, "HISS": 0.75, "HSE06, relaxed": 1.13}, "of_which_the_images'_correction_in_r²SCAN_eV": 0.12, "to_add_for_a_free_energy_eV": {"for its H, against 0.05 bar of H₂": {"100 °C": 0.3, "250 °C": 0.42}}}, {"charge": "−1", "searched_as": "a hydroxyl beside two trapped electrons", "starting_structures": "100, of which 60 gave electrons to the conduction band, 12 went to another place or bonding and 2 trapped their charge elsewhere in the film", "hydrogen_is": "a hydroxyl", "hydrogen": [{"nearest_O_Å": 0.978, "next_O_Å": 1.82, "between_those_O_Å": 2.73, "nearest_O's_metals": "Zn at 2.01 Å (4 O), Zn at 2.05 Å (5 O), In at 2.25 Å (4 O)", "Bader_charge_e": 0.6}], "trapped_electrons": {"of_the_highest_filled_level": "In with 4 O has 18% (and gains 0.53 e), Zn with 3 O has 16% (and gains 0.37 e)", "closest_of_those_metals": "In–Zn at 2.74 Å, against 3.33 in the perfect film"}, "from_the_chosen_site_Å": 3.31, "film's_change": {"furthest_move": "O by 1.48 Å", "move_over_0.5_Å": "1 O", "bonds_broken": "1 Ga–O and 1 Zn–O", "bonds_made": "1 In–O and 1 Zn–O"}, "atoms_within_3.5_Å_xyz": "H 0.00 0.00 0.00; O -0.71 -0.67 -0.09; O 1.35 0.86 0.86; Zn -1.52 -0.33 1.72; Ga 2.40 0.27 -0.67; Zn -0.09 -2.53 0.52; In -2.40 -0.08 -1.45; O 1.69 -0.46 -2.25; O -0.34 -1.70 2.31; Zn -1.35 2.40 -0.95; O 0.05 2.24 -2.31; Ga 1.98 0.18 2.53; O -0.92 3.07 0.84; In 1.33 3.05 1.07; O -0.05 -2.99 -1.81", "H's_wavenumbers_cm⁻¹": [3463, 946, 784], "trapped_electrons'_Kohn–Sham_level_eV": {"r²SCAN": 0.2, "HSE06": -0.18, "DD-PBE0": -0.9, "HISS": -0.5, "HSE06, relaxed": -0.42}, "formation_energy_eV": {"r²SCAN": 0.85, "HSE06": 0.71, "DD-PBE0": 0.37, "HISS": 0.45, "HSE06, relaxed": 0.66}, "of_which_the_images'_correction_in_r²SCAN_eV": 0.09, "relaxed_at_+1,_in_r²SCAN_at_the_lower_cutoff": {"over_the_form_given_at_+1_eV": 0.1, "film's_furthest_atom_from_its_first_place_Å": 0.28}}], "level_(+1/−1)_from_the_conduction_edge_eV": {"r²SCAN": 0.87, "HSE06": 0.73, "DD-PBE0": 0.38, "HISS": 0.45, "HSE06, relaxed": 0.69}, "that_level_with_each_form_at_−1_eV": {"searched as H⁻ on metal": {"r²SCAN": 1.09, "HSE06": 0.96, "DD-PBE0": 0.59, "HISS": 0.6, "HSE06, relaxed": 0.92}, "searched as a hydroxyl beside two trapped electrons": {"r²SCAN": 0.87, "HSE06": 0.73, "DD-PBE0": 0.38, "HISS": 0.45, "HSE06, relaxed": 0.69}}, "stable_charge_at_the_conduction_edge,_before_any_hop": {"r²SCAN": "+1", "HSE06": "+1", "DD-PBE0": "+1", "HISS": "+1", "HSE06, relaxed": "+1"}, "those_methods_agree_on_it": true, "repeats": [{"method": "Exact exchange with RPA correlation in our DFT code, on r²SCAN's orbitals, with a screening cutoff of 200 eV and at the same k-point and structures. The program warns of so coarse a mesh, but in one InGaZnO₄ cell a 2×2×2 one moved a level and two barriers by under 0.01 eV (about 1% of a barrier). The gap and the edge are G₀W₀'s, on r²SCAN, with a 2×2×2 mesh and a screening cutoff of 100 eV, and the images' correction is r²SCAN's.", "cell's_gap_eV": 2.7, "level_(+1/−1)_with_the_first_form_at_−1,_from_the_conduction_edge_eV": 0.55}], "notes": ["At charge +1, the film doesn't go back once the defect is undone, but in r²SCAN stays 0.25 eV over where it began.", "In the second form at −1, in r²SCAN and HSE06, the highest filled level lies over the conduction edge or within 0.3 eV of it, so in a larger cell the band may take its electrons.", "In the second form at −1, the film doesn't go back once the defect is undone, but in r²SCAN stays 0.59 eV over where it began."], "note_on_the_runs": "A run of rough relaxations has up to four, with the time of all and the steps of the longest.", "run_times": ["rough r²SCAN relaxations of a search, in our DFT code, 30 runs (168 to 169 atoms): 41 to 566 s each on 8 vCPUs (AMD EPYC).", "relaxations with a learned potential, and not DFT, 2 runs (169 atoms): 8 to 9 s each on one shared H100.", "rough r²SCAN relaxations of a search, in our DFT code, 30 runs (168 to 169 atoms): 81 to 3,214 s each on 4 vCPUs (AMD EPYC, Intel Xeon).", "r²SCAN relaxation and single point, in our DFT code, 6 runs (168 to 169 atoms): 170 to 579 s each on 8 vCPUs (AMD EPYC, Intel Xeon).", "single points in HSE06, DD-PBE0, HISS, with the search for lower states, in our DFT code, 2 runs (169 atoms): 48 to 65 s each on one H100.", "HSE06 relaxation and single point, in our DFT code, 2 runs (169 atoms): 23 to 36 s each on one H100.", "r²SCAN force constants by finite differences, in our DFT code, 3 runs (169 atoms): 339 to 1,093 s each on 8 vCPUs (AMD EPYC, Intel Xeon).", "single points in HSE06, DD-PBE0, HISS, with the search for lower states, in our DFT code, 2 runs (168 to 169 atoms): 38 to 55 s each on one H200.", "HSE06 relaxation and single point, in our DFT code, 2 runs (168 to 169 atoms): 21 to 31 s each on one H200.", "the molecule H₂ in each method, in our DFT code (2 atoms): 179 s on 8 vCPUs (AMD EPYC).", "single point with r²SCAN, then GW, in our DFT code (168 atoms): 36 s on one H200.", "single point with r²SCAN, then the RPA, in our DFT code (169 atoms): 98 s on one H100.", "single point with r²SCAN, then the RPA, in our DFT code (169 atoms): 88 s on one H200.", "single points in r²SCAN, HSE06, DD-PBE0, HISS, with the search for lower states, in our DFT code (168 atoms): 125 s on one H200.", "single points in HSE06, with the search for lower states, in our DFT code (168 atoms): 36 s on one H200."]}